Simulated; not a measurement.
{"material": "amorphous SiO₂/largely crystalline HfO₂ with an oxide layer of 75% In and 25% Ta", "family": "dipole layers between amorphous silica and largely crystalline hafnia", "design": {"dopant": "Ta", "codopant": "In", "share": 75}, "added_cations_1e14_per_cm2": {"In": 5.44, "Ta": 1.81}, "method": "Learned potentials made this structure. NEP89 quenched the two films, and PET-MAD relaxed them, and then, with every mass set to 25 u, melted the middle of the stack at 5000 K, held it at 3200 K for 4.5 ps, cooled it to 1400 K in 9 ps and then to 100 K, and relaxed it. r²SCAN at 500 eV (PAW, Γ point, dipole correction) then relaxed it for up to 12 steps, towards 0.12 eV/Å. Atoms tagged 0 stayed where the potentials put them, and those tagged 2 moved as one body. The undoped stacks' and crystalline oxides' values were calculated beforehand in the DFT code, with the same PAW files. A threshold shift is the vacuum step of a blank, which is the same stack with a layer of HfO₂, less this stack's.", "check_against_measurements": "This method missed its check: for six elements, differences between mean shifts were 0.32 V off, where 0.25 was allowed and predicting no change gives 0.44. That supports a large change's direction, and not its size. The other quantities are unchecked. No measured shift was compared for In.", "limits": "There is no silicon channel, gate metal or fixed charge, and the layer was put at the interface by hand. The potentials have no explicit long-range electrostatics. PET-MAD's energies favour large dipoles more than r²SCAN's do, so it probably exaggerates differences between layers. The slab's free faces can set its gap. The melt's height is fixed by an assumed volume for each oxide, which the added thickness mostly repeats.", "note": "This is one small glass. Its step scatters from glass to glass by 0.6 to 1.2 V, depending on the layer, so only the mean of many is a prediction. A state's shares are as the DFT code divides it among the atoms, and another division would give other shares.", "zero_of_the_shifts": "The blank only adds HfO₂ to HfO₂, which should shift nothing, yet its vacuum step lies 0.26 ± 0.05 V from that of the stack with no layer, for an unknown cause. So the zero of these shifts is unsure by about that much, and those from the blank were mostly more negative than the measured ones. This layer's mean shift is negative from the blank and positive from the stack with no layer, so the calculation doesn't show which way it moves a threshold.", "threshold_shift_of_all_cells_V": {"mean": -0.159, "standard_error": 0.066, "cells": 127, "mean_from_the_stack_with_no_layer": 0.106}, "r2SCAN": {"vacuum_step_hafnia_less_silica_eV": -1.89, "slab_gap_eV": 3.385, "highest_filled_state_shares": {"O": 0.95, "Si": 0.01, "Hf": 0.03, "In": 0.01, "Ta": 0.0}, "lowest_empty_state_shares": {"O": 0.46, "Si": 0.01, "Hf": 0.15, "In": 0.24, "Ta": 0.14}, "threshold_shift_V": 0.389, "largest_force_left_eV_per_angstrom": 0.097, "dopants": {"In": {"effective_coordination_number": 4.67, "oxygen_bond_angstrom": 2.14, "share_of_its_oxygens_on_Si": 0.54, "share_of_its_oxygens_on_Hf": 0.65}, "Ta": {"effective_coordination_number": 5.56, "oxygen_bond_angstrom": 1.976, "share_of_its_oxygens_on_Si": 0.25, "share_of_its_oxygens_on_Hf": 0.75}}, "Si_O_Si_bridges": 38, "oxygens_on_one_Si": 21, "O_O_bonds": 0}, "structure_from_the_learned_potentials": {"cell_angstrom": [10.5, 10.5, 29.0], "elements": "O Si O O O O Si O O O Si O O O Si O O Si O Si O Si O O O Si O Si Si O Si Si O O O O Si O O O O O Si O O O O O Si Si Si Si O O O O O O O O Si O O Si Si Si O O Si O Si O O Hf O Hf Hf Hf Hf O Hf O Hf Hf O O Hf O Hf O Hf O Hf O O Hf O O O Hf O Hf O O O O O O O O O O Hf O O O O O O O O O O O Hf Hf Hf O Hf O O Hf O O O O Hf O Hf O Hf O O O O O In In In O In O O O O O O In O O O Ta O In O Ta", "tags": "0101000010011010010001010111010000100011110111101101010110111110100100111122112212211212121122221111122122211221212221111222122111121211122221211111111111111111111111", "positions_angstrom": [[2.121, 7.28, 5.146], [6.81, 8.969, 9.763], [10.264, 1.556, 7.882], [6.968, 2.547, 14.654], [2.691, 8.242, 7.636], [8.355, 8.876, 6.701], [4.831, 10.38, 6.03], [0.05, 10.174, 5.921], [7.262, 10.302, 14.661], [6.27, 8.581, 8.269], [0.687, 0.964, 6.658], [0.528, 5.881, 13.827], [2.668, 2.55, 11.914], [10.127, 7.461, 5.518], [5.095, 7.504, 11.719], [0.096, 8.623, 7.933], [5.405, 4.219, 6.296], [5.199, 4.879, 10.029], [1.073, 3.748, 7.486], [0.381, 2.865, 8.641], [3.674, 9.359, 5.452], [10.053, 4.625, 10.776], [3.021, 3.514, 5.623], [7.923, 7.84, 10.119], [0.8, 4.905, 5.163], [2.606, 4.18, 11.554], [8.544, 6.596, 12.756], [4.083, 0.624, 14.843], [0.868, 6.426, 5.73], [9.271, 4.101, 12.11], [1.425, 3.586, 5.911], [3.498, 0.993, 8.253], [4.831, 1.484, 5.556], [4.603, 10.494, 7.623], [5.836, 8.8, 11.053], [6.742, 6.724, 6.539], [9.913, 8.779, 6.471], [4.023, 2.496, 7.855], [1.433, 2.113, 9.662], [3.642, 4.525, 10.379], [7.201, 0.056, 9.81], [1.134, 4.538, 11.036], [6.857, 8.356, 6.783], [6.055, 3.513, 10.245], [1.525, 7.75, 12.451], [9.772, 3.698, 9.472], [5.61, 6.09, 11.063], [1.055, 6.288, 7.349], [2.135, 8.443, 11.106], [0.673, 5.698, 18.014], [1.317, 7.613, 8.239], [8.934, 7.384, 11.306], [0.813, 2.128, 5.508], [9.721, 6.179, 10.533], [2.126, 0.716, 7.4], [0.464, 1.347, 11.968], [0.214, 4.05, 17.694], [6.137, 9.443, 5.787], [7.358, 1.179, 12.338], [1.464, 7.673, 9.836], [1.897, 1.294, 11.014], [9.762, 1.845, 18.679], [2.646, 7.206, 14.747], [5.452, 5.758, 6.91], [6.739, 1.121, 13.871], [3.242, 7.932, 6.118], [4.287, 6.706, 6.303], [3.741, 1.003, 9.894], [4.372, 2.923, 6.312], [5.309, 5.519, 8.516], [1.976, 6.535, 13.418], [9.657, 8.757, 11.713], [4.034, 2.139, 19.942], [9.508, 3.083, 16.434], [2.547, 3.428, 21.832], [4.297, 4.842, 22.318], [4.388, 5.951, 18.212], [8.889, 9.906, 15.792], [4.297, 10.089, 22.332], [6.051, 5.954, 22.038], [6.26, 8.576, 19.713], [9.546, 3.424, 21.836], [0.797, 4.839, 22.318], [4.732, 0.09, 17.586], [1.739, 1.96, 18.932], [2.547, 0.702, 22.036], [9.247, 3.8, 19.536], [4.296, 8.715, 23.803], [7.938, 0.777, 18.712], [7.793, 3.467, 23.791], [2.768, 0.481, 19.892], [4.498, 1.591, 16.139], [9.548, 2.173, 23.42], [2.546, 8.676, 21.848], [4.293, 3.47, 23.789], [0.798, 10.088, 22.332], [9.837, 0.113, 14.176], [7.786, 9.935, 20.247], [7.816, 7.526, 18.972], [1.715, 7.908, 16.627], [9.467, 9.9, 18.126], [7.799, 4.84, 22.322], [0.796, 6.274, 23.849], [4.52, 9.982, 19.896], [4.298, 1.031, 23.848], [6.044, 3.43, 21.834], [6.044, 8.677, 21.848], [7.72, 2.264, 20.009], [7.572, 4.704, 20.21], [0.798, 1.03, 23.85], [0.8, 3.468, 23.789], [2.005, 10.09, 11.063], [2.547, 7.421, 23.427], [4.289, 4.675, 20.158], [7.802, 6.274, 23.852], [9.547, 0.697, 22.04], [6.049, 0.702, 22.038], [0.996, 7.424, 18.582], [0.7, 4.435, 20.24], [5.12, 0.914, 13.631], [6.028, 1.605, 18.243], [9.548, 5.952, 22.034], [9.545, 8.673, 21.847], [4.297, 6.275, 23.848], [5.913, 3.227, 19.732], [7.796, 10.087, 22.334], [6.047, 2.178, 23.419], [9.597, 5.875, 18.644], [2.512, 3.672, 19.703], [6.397, 9.599, 17.925], [8.582, 5.104, 15.481], [2.548, 2.178, 23.418], [4.443, 9.707, 15.673], [2.546, 5.954, 22.033], [8.352, 1.239, 16.643], [8.533, 7.957, 16.162], [8.002, 6.404, 17.177], [7.797, 1.028, 23.854], [9.549, 7.42, 23.427], [0.797, 8.715, 23.803], [6.049, 7.423, 23.429], [2.652, 10.346, 17.934], [7.792, 8.714, 23.805], [0.708, 6.247, 16.46], [2.372, 5.241, 18.338], [3.615, 7.829, 11.163], [9.206, 0.153, 12.144], [5.904, 1.5, 10.479], [4.796, 7.609, 15.266], [10.152, 3.315, 14.502], [0.822, 1.592, 14.09], [5.26, 7.484, 13.317], [0.628, 9.575, 16.432], [2.824, 5.247, 12.816], [5.003, 7.118, 19.564], [7.986, 3.836, 17.629], [0.573, 1.648, 16.384], [9.767, 8.253, 19.574], [0.888, 10.156, 20.038], [5.259, 4.11, 17.91], [3.625, 7.517, 17.116], [9.366, 5.139, 13.736], [2.59, 0.69, 14.365], [6.259, 2.927, 16.518], [5.987, 6.455, 16.726], [0.629, 0.543, 17.895]]}, "structure_after_r2SCAN": {"cell_angstrom": [10.5, 10.5, 29.0], "elements": "O Si O O O O Si O O O Si O O O Si O O Si O Si O Si O O O Si O Si Si O Si Si O O O O Si O O O O O Si O O O O O Si Si Si Si O O O O O O O O Si O O Si Si Si O O Si O Si O O Hf O Hf Hf Hf Hf O Hf O Hf Hf O O Hf O Hf O Hf O Hf O O Hf O O O Hf O Hf O O O O O O O O O O Hf O O O O O O O O O O O Hf Hf Hf O Hf O O Hf O O O O Hf O Hf O Hf O O O O O In In In O In O O O O O O In O O O Ta O In O Ta", "tags": "0101000010011010010001010111010000100011110111101101010110111110100100111122112212211212121122221111122122211221212221111222122111121211122221211111111111111111111111", "positions_angstrom": [[2.121, 7.28, 5.146], [6.874, 8.937, 9.721], [10.264, 1.556, 7.882], [6.431, 2.588, 14.382], [2.691, 8.242, 7.636], [8.355, 8.876, 6.701], [4.831, 10.38, 6.03], [0.05, 10.174, 5.921], [6.573, 10.305, 14.4], [6.27, 8.581, 8.269], [0.687, 0.964, 6.658], [0.273, 5.849, 13.503], [2.392, 2.512, 11.928], [10.127, 7.461, 5.518], [5.012, 7.576, 11.639], [0.096, 8.623, 7.933], [5.405, 4.219, 6.296], [5.116, 4.869, 10.009], [1.073, 3.748, 7.486], [0.381, 2.865, 8.641], [3.674, 9.359, 5.452], [9.954, 4.65, 10.644], [3.021, 3.514, 5.623], [7.982, 7.788, 9.887], [0.8, 4.905, 5.163], [2.472, 4.122, 11.504], [8.335, 6.674, 12.512], [3.477, 0.7, 14.437], [0.868, 6.426, 5.73], [9.002, 4.178, 11.872], [1.425, 3.586, 5.911], [3.498, 0.993, 8.253], [4.831, 1.484, 5.556], [4.603, 10.494, 7.623], [6.008, 8.751, 11.082], [6.742, 6.724, 6.539], [9.913, 8.779, 6.471], [4.023, 2.496, 7.855], [1.434, 2.114, 9.64], [3.567, 4.43, 10.371], [7.362, 0.014, 9.863], [1.018, 4.489, 10.952], [6.857, 8.356, 6.783], [6.016, 3.544, 10.213], [1.57, 7.782, 12.381], [9.705, 3.7, 9.36], [5.428, 6.122, 11.02], [1.055, 6.288, 7.349], [2.094, 8.552, 11.046], [0.012, 5.75, 17.617], [1.317, 7.613, 8.239], [8.935, 7.411, 11.133], [0.813, 2.128, 5.508], [9.777, 6.222, 10.41], [2.126, 0.716, 7.4], [0.015, 1.371, 11.732], [-0.44, 4.111, 17.296], [6.137, 9.443, 5.787], [6.922, 1.245, 12.15], [1.458, 7.692, 9.828], [1.543, 1.324, 11.068], [9.077, 1.924, 18.284], [2.296, 7.064, 14.71], [5.452, 5.758, 6.91], [6.183, 1.16, 13.608], [3.242, 7.932, 6.118], [4.287, 6.706, 6.303], [3.855, 0.932, 9.847], [4.372, 2.923, 6.312], [5.309, 5.519, 8.516], [1.768, 6.469, 13.292], [9.623, 8.789, 11.567], [3.362, 2.188, 19.506], [8.83, 3.11, 16.074], [1.855, 3.51, 21.405], [3.605, 4.924, 21.891], [3.732, 6.053, 17.912], [8.245, 9.888, 15.422], [3.605, 10.171, 21.905], [5.36, 6.036, 21.611], [5.593, 8.65, 19.288], [8.854, 3.506, 21.409], [0.105, 4.921, 21.891], [4.06, 0.166, 17.192], [1.039, 2.011, 18.572], [1.855, 0.784, 21.609], [8.574, 3.854, 19.143], [3.604, 8.797, 23.376], [7.256, 0.849, 18.292], [7.101, 3.548, 23.364], [2.103, 0.546, 19.483], [3.801, 1.688, 15.737], [8.856, 2.255, 22.993], [1.854, 8.758, 21.421], [3.602, 3.552, 23.362], [0.106, 10.17, 21.905], [9.162, 0.114, 13.805], [7.092, 10.012, 19.83], [7.167, 7.604, 18.578], [1.157, 8.001, 16.398], [8.787, 9.934, 17.754], [7.107, 4.922, 21.894], [0.105, 6.356, 23.422], [3.85, 10.032, 19.45], [3.606, 1.113, 23.421], [5.352, 3.512, 21.407], [5.353, 8.759, 21.421], [7.037, 2.321, 19.615], [6.885, 4.775, 19.776], [0.106, 1.112, 23.423], [0.108, 3.55, 23.362], [1.847, 10.189, 11.022], [1.856, 7.503, 23.0], [3.586, 4.734, 19.751], [7.111, 6.356, 23.425], [8.855, 0.779, 21.614], [5.357, 0.784, 21.611], [0.35, 7.47, 18.272], [0.032, 4.517, 19.817], [4.57, 1.014, 13.284], [5.37, 1.686, 17.809], [8.856, 6.034, 21.607], [8.853, 8.755, 21.42], [3.605, 6.357, 23.42], [5.253, 3.295, 19.315], [7.104, 10.169, 21.907], [5.356, 2.26, 22.992], [8.934, 5.923, 18.245], [1.825, 3.733, 19.267], [5.726, 9.671, 17.496], [8.08, 5.126, 15.163], [1.856, 2.26, 22.99], [3.822, 9.803, 15.295], [1.854, 6.036, 21.606], [7.772, 1.235, 16.266], [7.857, 7.95, 15.78], [7.373, 6.411, 16.829], [7.106, 1.11, 23.426], [8.857, 7.502, 23.0], [0.106, 8.797, 23.376], [5.357, 7.505, 23.002], [1.96, 10.423, 17.531], [7.101, 8.796, 23.378], [0.067, 6.39, 16.102], [1.706, 5.324, 17.919], [3.646, 8.169, 11.007], [8.73, 0.117, 11.688], [5.777, 1.524, 10.369], [4.325, 7.745, 15.093], [9.652, 3.35, 14.22], [0.189, 1.535, 13.87], [5.002, 7.495, 13.232], [-0.008, 9.598, 16.089], [2.669, 5.197, 12.758], [4.432, 7.115, 19.297], [7.291, 3.886, 17.256], [-0.049, 1.697, 16.038], [9.091, 8.309, 19.184], [0.198, 10.236, 19.632], [4.517, 4.176, 17.526], [3.077, 7.793, 17.003], [9.059, 5.189, 13.503], [1.991, 0.649, 13.937], [5.511, 3.068, 16.115], [5.349, 6.473, 16.474], [-0.059, 0.574, 17.536]]}, "run_times": ["melt and quench of 2 cells with the learned potential PET-MAD, 64 runs (166 atoms): 2,047 to 6,101 s each on 4 vCPUs (AMD EPYC, Intel Xeon).", "r²SCAN relaxation, 128 runs (166 atoms): 127 to 1,337 s each on 16 vCPUs (AMD EPYC, Intel Xeon).", "HSE06 single point, 4 runs (166 atoms): 655 to 1,292 s each on 16 vCPUs (AMD EPYC, Intel Xeon)."]}